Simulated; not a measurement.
{"formula": "HgZnSeS", "space_group": "R3m", "property": "piezoelectric response", "method": {"name": "r²SCAN+rVV10, from the Berry phases and stresses of strained cells, the Born charges and the vibrations at Γ, at 0 K, with the response to a field in r²SCAN", "program": "dft", "known_error": "In our tests of r²SCAN on three crystals like wurtzite, d₃₃ was 2 to 20% from the measured one, and a soft crystal's coefficients, or those whose electrons' and atoms' parts largely cancel, can be much further off."}, "notes": ["The coefficients are the independent ones of one domain, in Voigt's notation, with x along a and y in the plane of a and b. e is for a held strain, and d for a free crystal. Both change sign in the inverted crystal.", "The values leave out spin–orbit coupling.", "The remaining notes are on the crystal's structure and ground state.", "Without spin–orbit coupling, a narrow gap in r²SCAN+rVV10 of a compound of Sb, Te, Hg or Tl can be too wide as well as too narrow."], "structure": {"cell": {"a": 4.069, "c": 20.016}, "sites": [["Hg", "3a", 0, 0, 0], ["Zn", "3a", 0, 0, 0.4971], ["Se", "3a", 0, 0, 0.8687], ["S", "3a", 0, 0, 0.3819]], "relaxed_in": "r²SCAN+rVV10", "starting_structure": "a calculated one from the Alexandria database"}, "values": {"largest_longitudinal_e_C_per_m2": 0.5, "largest_longitudinal_d_pC_per_N": 9.4, "largest_shear_d_pC_per_N": 16.8, "size_of_hydrostatic_d_pC_per_N": 0.1, "largest_longitudinal_g_mV_m_per_N": 69.3, "largest_thickness_coupling_k2_percent": 1.9, "largest_shear_thickness_coupling_k2_percent": 5.5, "largest_clamped_film_e31f_C_per_m2": 0.5, "largest_harvesting_figure_GPa": 1.9, "e_C_per_m2": {"e15": 0.27, "e22": 0.36, "e31": 0.18, "e33": -0.43}, "d_pC_per_N": {"d15": 10.7, "d22": 6.5, "d31": 3.4, "d33": -6.8}, "elastic_constants_GPa": {"C11": 93.5, "C12": 49.9, "C13": 46.6, "C33": 111, "C44": 16.7, "C14": -7.4}}, "ground_state": {"method": "r²SCAN+rVV10", "program": "dft", "energy_above_hull_meV_per_atom": 84, "magnetic_order": "none"}, "notes_on_the_results": {"notes": ["The longitudinal e is largest in size along (x, y, z) = (0.00, 0.94, 0.33), at +0.50 C/m². Of that, −0.95 comes from the electrons with the atoms held, and +1.45 from the atoms' shifts, to which the vibration at 192 cm⁻¹ (48% Zn, 35% Se and 15% S, by kinetic energy) gives +0.78.", "A plate's most nearly longitudinal thickness vibration has a coupling k² of up to 1.9%, with the plate's normal along (x, y, z) = (0.00, 0.94, 0.33). Along it, the static permittivity with the cell held is 14.5, and the stiffness against stretching is 99 GPa. A shear thickness vibration's k² is up to 5.5%, with the normal along a. Its motion is along (x, y, z) = (0.00, 0.81, −0.58), with an e of 0.45 C/m² in size and a stiffness at zero field of 27.1 GPa. The static permittivity along that normal is 14.7.", "In a film that its substrate holds in the plane, the transverse coefficient e₃₁,f, which is the charge on its faces for a stretch in the plane, is up to 0.50 C/m² in size, with the film's normal along (x, y, z) = (0.00, 0.94, 0.34). With that normal, e₃₁,f is −0.50 C/m² for any stretch in the plane. Of the −0.50, +0.89 comes from the electrons with the atoms held, and −1.39 from the atoms' shifts, to which the vibration at 192 cm⁻¹ (48% Zn, 35% Se and 15% S, by kinetic energy) gives −0.87. The harvesting figure e₃₁,f²/ε is up to 1.9 GPa, with the normal along (x, y, z) = (0.00, 0.94, 0.35), where the film's relative permittivity is 14.8.", "In size, the largest longitudinal d is 9.4 pC/N, along (x, y, z) = (0.00, 0.94, 0.35). The largest voltage coefficient g of a plate with electrodes on its faces, which is d over the free crystal's permittivity, both along its normal, is 69.3 mV m/N, along (x, y, z) = (0.00, 0.93, 0.37). The largest shear coefficient of any cut is 16.8 pC/N in size, with the field along a, and the shear in a plane that contains the field. The hydrostatic coefficient, which is the polarisation that an equal pressure on all sides gives, is 0.1 pC/N in size. For a field along the polar axis, in whichever sense gives the larger result, the least of the three principal strain coefficients is −3.4 pC/N."]}, "run_times": {"this_property": ["r²SCAN+rVV10 finite-difference Γ-point phonons with their ground state (4 atoms, 500 k-points): 64 s on 4 vCPUs (Intel Xeon).", "r²SCAN DFPT permittivity and Born charges with their ground state (4 atoms, 500 k-points, further k-points of its own for the field's response): 37 s on 4 vCPUs (AMD EPYC 9R45).", "r²SCAN+rVV10 single point with Berry-phase polarisation, 5 runs (4 atoms, 11×11×11 k-mesh): 21 to 76 s each on 4 vCPUs, summing to 3.9 min.", "Together these used 22 vCPU-minutes."]}}